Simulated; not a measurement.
{"formula": "MnPtGeO6", "space_group": "P-31c", "property": "orbital make-up of the electronic states", "method": {"name": "r²SCAN+U (U = 1.7 eV on Mn), with Löwdin's projections of the states", "program": "our DFT code", "known_error": "In our tests on eleven compounds of Cr to Ni, VASP's U, which acts on other orbitals than our DFT code's, gave the d states 1 to 9 points more of the valence edge, in one made the lowest empty state another band's, and moved the d states' centre up by up to 0.4 eV and the anion's p down by up to 0.6 in the five where those were compared, while another choice of orbitals often changes a share by 10 to 60% of itself."}, "notes": ["Our DFT code projects the states on free atoms' orbitals, made orthogonal by Löwdin's method, and our own script averages over energy, so counts and shares are approximate.", "A shell's centre is the mean energy of the middle 80% of its filled states, over all its element's atoms, and its marks are the means around their 10% and 90% points. Its count includes its share of the bonds, so a formally empty shell has one too.", "What a shell has below the lowest energy that is counted, as in the 2s bands of N, O and F, is left out, so its count can be short.", "Energies are from the valence-band top, and states are counted down to −12 eV, or −17 for Ge 4s. A shell may have gaps between its marks, so its centre is a mean and needn't be a level. Weight in a distant band can pull a mark far out, and the centre too.", "The U lowers the filled states of the shell that it acts on and raises the empty ones, so these figures depend on its size.", "The shares of the highest filled and the lowest empty state are means over any states that are degenerate with them. Those within 0.3 eV can differ, since a flatter band nearby can outweigh that state.", "The rest of the states lies in shells that aren't named, such as most elements' outer s, or in no orbital, as between the atoms. Most metals' empty p shells aren't projected on, so their neighbours' counts and shares take in part of that weight.", "These states are calculated without spin–orbit coupling, which would split Pt 5d.", "The remaining notes are on the crystal's structure and ground state.", "In our tests on oxides, the gap in r²SCAN with a U missed measured ones by 0.5 eV on average, and was about as often too wide as too narrow.", "r²SCAN+U can choose the wrong magnetic order, or give one to a crystal that really has none."], "caution": "The crystal's structure or ground state is in some doubt; see the notes after the results.", "structure": {"cell": {"a": 4.908, "c": 8.363}, "sites": [["Mn", "2b", 0, 0, 0], ["Pt", "2c", "1/3", "2/3", 0.25], ["Ge", "2d", "2/3", "1/3", 0.25], ["O", "12i", 0.0167, 0.3438, 0.6247]], "relaxed_in": "r²SCAN+U (U = 1.7 eV on Mn)", "starting_structure": "a calculated one from the Alexandria database"}, "values": {"filled_shells": {"Mn 3d": {"electrons_per_atom": 4.8, "centre_eV": -4.81, "lower_mark_eV": -7.0, "upper_mark_eV": -2.0}, "Pt 5d": {"electrons_per_atom": 7.5, "centre_eV": -4.25, "lower_mark_eV": -7.5, "upper_mark_eV": -0.8}, "Ge 4s": {"electrons_per_atom": 0.6, "centre_eV": -8.39, "lower_mark_eV": -9.3, "upper_mark_eV": -3.6}, "Ge 4p": {"electrons_per_atom": 0.9, "centre_eV": -6.04, "lower_mark_eV": -7.7, "upper_mark_eV": -3.2}, "O 2p": {"electrons_per_atom": 4.9, "centre_eV": -4.0, "lower_mark_eV": -7.4, "upper_mark_eV": -1.0}}, "shares_within_0.3_eV_of_the_valence_band_top_percent": {"O 2p": 69, "Pt 5d": 23, "Mn 3d": 6, "the rest": 2}, "shares_within_0.3_eV_of_the_conduction_band_bottom_percent": {"Mn 3d": 43, "O 2p": 35, "Pt 5d": 11, "Ge 4s": 2, "Ge 4p": 1, "the rest": 9}, "shares_of_the_highest_filled_state_percent": {"O 2p": 73, "Pt 5d": 18, "Mn 3d": 7, "the rest": 1}, "shares_of_the_lowest_empty_state_percent": {"Mn 3d": 51, "O 2p": 28, "Pt 5d": 8, "Ge 4s": 1, "Ge 4p": 1, "the rest": 11}, "other_spins_edge_below_the_valence_band_top_eV": 0.18, "other_spins_edge_above_the_conduction_band_bottom_eV": 1.39, "top_and_bottom_have_opposite_spins": false}, "ground_state": {"method": "r²SCAN+U", "program": "our DFT code", "energy_above_hull_meV_per_atom": 117, "magnetic_order": "ferromagnetic", "kind_of_order_is_decided_in_this_method": false}, "notes_on_the_results": {"notes": ["The remaining notes are on the crystal's structure and ground state.", "The magnetic order is undecided, since the lowest states are too close to rank with confidence.", "The gap depends on the order: in r²SCAN+U and on the same k-points, another state, with opposed spins and no net moment, has a gap of 0.38 eV.", "The electrons with a U may settle in several states, and this is the lowest that a search found in this cell."]}, "run_times": {"this_property": ["Our DFT code, r²SCAN+U single point with density of states (18 atoms, 320 k-points, 1,183-point k-mesh for the density of states, spin-polarised): 46 s on 16 vCPUs (AMD EPYC)."]}}